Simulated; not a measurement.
{"formula": "CaPdBN", "space_group": "P4/nmm", "property": "Bader charges", "method": {"name": "r²SCAN, with Bader's analysis of the density", "program": "our DFT code", "known_error": "In our tests on over 100 crystals, our DFT code's and VASP's mean charges of an element differed by 0.01 e in the median, and by about 0.3 e at most, in perchlorates, where our DFT code's match a calculation with all the electrons."}, "notes": ["A Bader charge is not an oxidation state: in a salt it's usually smaller, and in an alloy it also counts how the atoms share the space.", "Our own script averages the atoms' charges, and gives any maximum of the density on a bond between two like atoms of a non-metal or metalloid to those atoms.", "Electrons between the atoms, as in an electride, count as an atom's unless the density has a maximum there."], "caution": "The crystal's structure or ground state is in some doubt; see the notes after the results.", "structure": {"origin_choice": 2, "cell": {"a": 3.764, "c": 7.604}, "sites": [["Ca", "2c", 0.25, 0.25, 0.3409], ["Pd", "2a", 0.75, 0.25, 0], ["B", "2c", 0.25, 0.25, 0.8326], ["N", "2c", 0.25, 0.25, 0.6538]], "relaxed_in": "r²SCAN", "starting_structure": "a calculated one from the Materials Cloud three-dimensional crystals database, as copied in the data set Massive Atomic Diversity"}, "values": {"mean_charges_e": {"Ca": 1.52, "Pd": -0.39, "B": 1.0, "N": -2.13}, "mean_basin_volumes_Å3": {"Ca": 12.5, "Pd": 17.2, "B": 5.5, "N": 18.6}}, "ground_state": {"method": "r²SCAN", "program": "our DFT code", "energy_above_hull_meV_per_atom": 11, "magnetic_order": "none"}, "notes_on_the_results": {"notes": ["The remaining notes are on the crystal's structure and ground state.", "The ground state's bands, in r²SCAN, touch or overlap only slightly, and that functional can close a real gap."]}, "run_times": {"this_property": ["Our DFT code, r²SCAN single point with Bader charges (8 atoms, 784 k-points): 22 s on 4 vCPUs (AMD EPYC)."]}}